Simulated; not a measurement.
{"step": "cod* → cyclo[CCH2CH2CHCHCH2CH2CH]* + H*", "abbreviations": {"cod": "1,5-cyclooctadiene, C8H12"}, "face": "θ-CuAl₂(101)", "about": "Part of a network of reactions for the thermal atomic layer deposition of CuAl2 on itself. The slab was cut from the crystal at rev-vdW-DF2's lattice (a = 6.044, c = 4.870 Å), and is 6.3 Å thick, with its lowest 42% of atoms held and Al and Cu outermost. In rev-vdW-DF2 its surface energy is 20% above that of the lowest face that was tried, (001), at chemical potentials midway between those of the film's equilibria with its two neighbouring solids. In rev-vdW-DF2's tests of this slab with Cl, CO and an adatom, a finer k-mesh than the energies' moved an energy of adsorption by up to 0.03 eV (2.5%), a wider cell (where the site was the same) by 0.01 eV (1.1%), and more held layers by 0.11 eV (10.4%), where the percentages are of those energies' mean size. By rev-vdW-DF2's static energies this ending would take up more Al even at the film's Al-poor limit, so a lone fragment here binds to a face that would probably be partly covered. The film is taken to be this form of the crystal, though it may grow in another, or be amorphous.", "method": "Plane-wave PAW DFT in our DFT code. rev-vdW-DF2 made the structures and vibrations, from starts that learned potentials proposed, and r²SCAN+rVV10, optB88-vdW and RPBE are single points on those structures. optB88-vdW is close kin to rev-vdW-DF2, so their agreement shows little, and RPBE has no dispersion, so it binds large fragments too weakly. A star marks what is adsorbed. Each fragment is alone in its cell on a clean face, where a film that grows is crowded and rough. Energies are electronic, with no zero-point energy unless they say so. The slab is Al48Cu24, with its lowest 30 atoms held, in a cell of 1.41 nm² by 25 Å, with a dipole correction. Its k-mesh is 2×2 shifted for structures and 3×3 shifted for energies, which are extrapolated from a Gaussian smearing of 0.2 eV. Each energy had a search for lower electronic states. rev-vdW-DF2's also tested for a magnet, and the other methods have spin only where it found one. Wavenumbers are with the slab held still, so by the reduced mass the stretch of a bond to one of its atoms is too low, by up to about half where that atom is much the lighter. Reactants and products are each at their lowest found, and apart, from runs that aren't among those timed here. Free molecules and solids were relaxed in rev-vdW-DF2 too, in cells and meshes of their own, and each method has one cutoff for them and the slab. Atoms count as bonded within 1.22 times the sum of their covalent radii plus 0.1 Å, and hollows of different stacking aren't told apart.", "search": "The learned potential PET-MAD began 18 scans and 40 guesses with the bonds half made, and refined the lowest, which it also tried at 24 other places. Another learned potential climbed from 32 copies of the lowest tops. DFT tried 4 of the lowest paths, and a lower one may exist. Moves between sites and conformers are taken to be faster than the step. One calculator jumped between all these structures, which is the likely cause of any warning on its trajectory's energy.", "known_errors": ["Against 15 barriers of small molecules on Ru, Rh, Ir and NiAl, derived from measurements (three are those of functionals that match molecular beams, one of them RPBE), the mean absolute error was 0.41 eV (46% of the mean size) in rev-vdW-DF2, 0.50 (55%) in r²SCAN+rVV10, 0.35 (39%) in optB88-vdW and 0.16 (18%) in RPBE. On average rev-vdW-DF2 put the 7 from the gas 0.56 eV (77%) too low, the 5 splittings on the surface 0.29 eV (31%) too low and the 3 recombinations 0.28 eV (22%) too high. In rev-vdW-DF2, 29 differences between them of over 0.2 eV (0.87 on average) were 58% off, and 86% had the right sign. So rev-vdW-DF2 missed our pass mark (0.2 eV and 25%, with differences under 50% off and 85% right in sign). RPBE met it. Trends between faces are barely tested. No measured case had a halogen, a precursor or a large ligand, or was on Mo or a silicide.", "A random 162 steps were searched again on PET-MAD alone, about three times as hard and from another seed. In rev-vdW-DF2 its top was over 0.1 eV lower (about 14% of a typical barrier) in 24, and that much higher in 11. Only 10 of the lower ones were converged saddles that lead to the products, and those were at most 0.5 eV lower.", "As a test of the program alone, VASP made r²SCAN+rVV10 single points on the same structures for 1099 steps of smaller fragments without spin. Its barriers differed from our DFT code's by a mean 0.004 eV (0.6% of their mean size), and by at most 0.03."], "outcome": "The top is a saddle that was converged on DFT's forces, with a negative curvature along its mode. DFT relaxations from its two sides gave the structures before and after it. Those could stop at 0.05 eV/Å, so either may be a shelf and no true minimum.", "top_above_the_reactants_eV": {"rev-vdW-DF2": 1.04, "r²SCAN+rVV10": 0.9, "optB88-vdW": 1.13, "RPBE": 1.33, "range": "0.43 eV, 39% of their mean size (0.23 eV without RPBE)"}, "top_above_the_free_molecule_eV": {"rev-vdW-DF2": 0.38, "r²SCAN+rVV10": 0.2, "optB88-vdW": 0.36, "RPBE": 1.6, "range": "1.40 eV, 220% of their mean size (0.18 eV without RPBE)", "signs": "agree"}, "reaction_energy_eV": {"rev-vdW-DF2": -0.1, "r²SCAN+rVV10": -0.38, "optB88-vdW": -0.05, "RPBE": 0.01, "range": "0.39 eV, 289% of their mean size (0.33 eV without RPBE)", "signs": "too near zero to tell"}, "rates": {"about": "By transition-state theory, at kT/h over the highest in free energy of the top and the two sides, with no tunnelling, diffusion or count of equivalent paths. Where two fragments meet, a constant is per site, and is to be multiplied by both coverages. The adsorbate's atoms vibrate harmonically on a rigid slab, with imaginary modes and those under 50 cm⁻¹ raised to that, which understates the entropy of what is loosely bound.", "°C": [200, 300, 400], "forward": {"rev-vdW-DF2_zero_point_change_to_the_top_eV": -0.17, "rev-vdW-DF2_prefactor_over_the_top_at_300_°C_per_s": "3.4e+11", "log10_rate_constant_per_s": {"rev-vdW-DF2": [2.2, 3.9, 5.0], "r²SCAN+rVV10": [3.7, 5.1, 6.1], "optB88-vdW": [1.2, 3.0, 4.3], "RPBE": [-0.9, 1.3, 2.8], "range": [4.6, 3.8, 3.3], "range_without_RPBE": [2.5, 2.1, 1.8]}}, "backward": {"rev-vdW-DF2_zero_point_change_to_the_top_eV": -0.04, "rev-vdW-DF2_prefactor_over_the_top_at_300_°C_per_s": "2.7e+12", "log10_rate_constant_per_s": {"rev-vdW-DF2": [0.7, 2.7, 4.2], "r²SCAN+rVV10": [-0.9, 1.5, 3.1], "optB88-vdW": [0.2, 2.4, 3.9], "RPBE": [-1.3, 1.1, 2.8], "range": [2.0, 1.6, 1.4], "range_without_RPBE": [1.6, 1.2, 1.1]}}, "from_the_gas": {"about": "Of an ideal gas that is trapped at every collision, and then either leaves or takes this step, on 15 sites a nm².", "collisions_per_site_and_s_at_10_Pa": [7800.0, 7100.0, 6500.0], "log10_chance_per_collision": {"rev-vdW-DF2": [-7.7, -7.1, -6.6], "r²SCAN+rVV10": [-5.8, -5.5, -5.3], "optB88-vdW": [-7.5, -7.0, -6.5], "RPBE": [-20.7, -17.9, -15.8], "range": [14.9, 12.4, 10.5], "range_without_RPBE": [1.9, 1.6, 1.3]}}}, "in_rev-vdW-DF2": {"apart": {"cod*": "no bond to the slab", "cyclo[CCH2CH2CHCHCH2CH2CH]*": "C to 1 Al and 1 Cu; C to 1 Cu", "H*": "H to 1 Al and 1 Cu"}, "along_the_path": {"before": {"eV_against_the_top_on_the_structures_mesh": -0.8, "parting_C1–H2_Å": 1.11, "bonded": "C to 1 Al; C to 1 Cu"}, "top": {"eV_against_the_top_on_the_structures_mesh": 0.0, "parting_C1–H2_Å": 1.49, "bonded": "C to 1 Al and 1 Cu; H to 1 Cu; C to 1 Cu"}, "after": {"eV_against_the_top_on_the_structures_mesh": -0.79, "parting_C1–H2_Å": 2.85, "bonded": "C to 1 Al and 1 Cu; H to 1 Al and 1 Cu"}}, "at_the_top": {"bonds_to_the_slab_Å": {"C1–Al(s)": [2.02], "C1–Cu(s)": [2.21], "H2–Cu(s)": [1.66], "C3–Cu(s)": [2.14]}, "own_bonds_Å": {"C1–C3": 1.44, "C3–C5": 1.51, "C5–C8": 1.57, "C8–C11": 1.5, "C11–C13": 1.34, "C13–C15": 1.51, "C1–C18": 1.53, "C15–C18": 1.55}, "bader_charge_e": -1.01, "bader_charges_e": {"C1": -0.67, "C3": -0.15, "C5": 0.04, "C8": 0.04, "C11": -0.04, "C13": -0.04, "C15": 0.04, "C18": 0.06}, "work_function_eV": {"clean": 4.6, "with_it": 4.19}, "d_band_centre_of_the_bonded_atoms_when_clean_eV": -3.3, "largest_move_of_a_slab_atom_Å": 0.28, "wavenumbers_cm-1": "893i 46 53 83 111 142 189 195 248 289 307 343 439 504 521 587 672 713 746 774 809 826 854 871 902 959 969 984 1010 1051 1074 1145 1169 1188 1203 1238 1246 1269 1289 1305 1331 1363 1381 1415 1426 1431 1439 1462 1652 2903 2924 2927 2940 2951 2956 2967 2970 2991 3034 3055", "structure_Å": "C1 0.00 0.00 1.41; H2 1.32 -0.15 0.74; C3 -0.64 -1.28 1.54; H4 -1.62 -1.39 1.05; C5 -0.44 -2.21 2.72; H6 0.62 -2.48 2.83; H7 -0.98 -3.14 2.52; C8 -0.94 -1.60 4.08; H9 -0.08 -1.16 4.61; H10 -1.31 -2.43 4.71; C11 -2.01 -0.56 3.92; H12 -3.05 -0.90 4.01; C13 -1.79 0.73 3.64; H14 -2.67 1.38 3.53; C15 -0.46 1.41 3.43; H16 -0.03 1.70 4.41; H17 -0.65 2.36 2.91; C18 0.63 0.64 2.64; H19 1.41 1.37 2.35; H20 1.12 -0.11 3.27; Cu(s) 0.69 -1.43 -0.13; Al(s) -0.79 1.10 -0.08"}}, "notes": ["In RPBE the reactant lies above the free molecule at this structure, so that method's rates here mean little.", "No barrier was sought between the gas and its adsorbed state."], "run_times": ["a search for a fragment's poses with the learned potential PET-MAD (92 atoms): 1,157 s on 16 vCPUs (Intel Xeon).", "a search for a step's saddles with the learned potential PET-MAD (92 atoms): 725 s on 16 vCPUs (AMD EPYC).", "rev-vdW-DF2 search for a saddle and its ends in our DFT code, with the learned potential PET-MAD choosing the steps, 2 runs (92 atoms): 956 to 4,221 s each on 16 vCPUs (Intel Xeon).", "rev-vdW-DF2 relaxation of a slab in our DFT code (72 atoms): 53 s on 16 vCPUs (Intel Xeon).", "rev-vdW-DF2 single point on a slab in our DFT code, with a search for lower electronic states, 3 runs (72 to 92 atoms): 18 to 295 s each on 16 vCPUs (AMD EPYC, Intel Xeon).", "r²SCAN+rVV10 single point on a slab in our DFT code, with a search for lower electronic states, 2 runs (72 to 92 atoms): 150 to 322 s each on 16 vCPUs (AMD EPYC, Intel Xeon).", "optB88-vdW single point on a slab in our DFT code, with a search for lower electronic states, 2 runs (72 to 92 atoms): 32 to 171 s each on 16 vCPUs (Intel Xeon).", "RPBE single point on a slab in our DFT code, with a search for lower electronic states, 2 runs (72 to 92 atoms): 27 to 38 s each on 16 vCPUs (AMD EPYC, Intel Xeon).", "searches for saddles and their ends with a learned potential, and not DFT (92 atoms): 18 s on one shared H100.", "rev-vdW-DF2 force constants of an adsorbate by finite differences in our DFT code, 4 runs (92 atoms): 763 to 2,377 s each on 16 vCPUs (AMD EPYC, Intel Xeon)."]}